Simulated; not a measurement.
{"material": "amorphous SiO₂/largely crystalline HfO₂ with an oxide layer of 50% Nd and 50% P", "family": "dipole layers between amorphous silica and largely crystalline hafnia", "design": {"dopant": "Nd", "codopant": "P", "share": 50}, "added_cations_1e14_per_cm2": {"Nd": 3.63, "P": 3.63}, "method": "Learned potentials made this structure. NEP89 quenched the two films, and PET-MAD relaxed them, and then, with every mass set to 25 u, melted the middle of the stack at 5000 K, held it at 3200 K for 4.5 ps, cooled it to 1400 K in 9 ps and then to 100 K, and relaxed it. r²SCAN in our DFT code at 500 eV (PAW, Γ point, dipole correction) then relaxed it for up to 12 steps, towards 0.12 eV/Å. Atoms tagged 0 stayed where the potentials put them, and those tagged 2 moved as one body. The undoped stacks' and crystalline oxides' values were calculated beforehand in our DFT code, with the same PAW files. A threshold shift is the vacuum step of a blank, which is the same stack with a layer of HfO₂, less this stack's. The learned potential is poor for open 4f shells, so it melted La in place of Nd, and only the DFT relaxation tells the two apart. There Nd is trivalent, with its 4f electrons held in the core, so their levels are left out of the gap. In trials with P alone, no chain of bonds joined the silica to the hafnia in 3 of 16 cells. The shift of such a cell is that of two separate faces with the oxide between them, and not of a bonded gate stack.", "check_against_measurements": "This method missed its check: for six elements, differences between mean shifts were 0.32 V off, where 0.25 was allowed and predicting no change gives 0.44. That supports a large change's direction, and not its size. The other quantities are unchecked. No measured shift was compared for Nd. No measured shift was compared for P.", "limits": "There is no silicon channel, gate metal or fixed charge, and the layer was put at the interface by hand. The potentials have no explicit long-range electrostatics. PET-MAD's energies favour large dipoles more than r²SCAN's do, so it probably exaggerates differences between layers. The slab's free faces can set its gap. The melt's height is fixed by an assumed volume for each oxide, which the added thickness mostly repeats.", "note": "This is one small glass. Its step scatters from glass to glass by 0.6 to 1.2 V, depending on the layer, so only the mean of many is a prediction. A state's shares are as our DFT code divides it among the atoms, and another division would give other shares.", "caution": "Some of these results are doubtful; see the notes after them.", "zero_of_the_shifts": "The blank only adds HfO₂ to HfO₂, which should shift nothing, yet its vacuum step lies 0.26 ± 0.05 V from that of the stack with no layer, for an unknown cause. So the zero of these shifts is unsure by about that much, and those from the blank were mostly more negative than the measured ones.", "threshold_shift_of_all_cells_V": {"mean": -0.519, "standard_error": 0.081, "cells": 128, "mean_from_the_stack_with_no_layer": -0.254}, "r2SCAN": {"vacuum_step_hafnia_less_silica_eV": -1.487, "slab_gap_eV": 4.045, "highest_filled_state_shares": {"O": 0.96, "Si": 0.0, "Hf": 0.01, "P": 0.02, "Nd": 0.01}, "lowest_empty_state_shares": {"O": 0.4, "Si": 0.0, "Hf": 0.6, "P": 0.0, "Nd": 0.0}, "threshold_shift_V": 0.192, "largest_force_left_eV_per_angstrom": 0.3, "dopants": {"Nd": {"effective_coordination_number": 4.96, "oxygen_bond_angstrom": 2.362, "share_of_its_oxygens_on_Si": 0.42, "share_of_its_oxygens_on_Hf": 0.37}, "P": {"effective_coordination_number": 3.9, "oxygen_bond_angstrom": 1.537, "share_of_its_oxygens_on_Si": 0.12, "share_of_its_oxygens_on_Hf": 0.5}}, "Si_O_Si_bridges": 43, "oxygens_on_one_Si": 10, "O_O_bonds": 0}, "structure_from_the_learned_potentials": {"cell_angstrom": [10.5, 10.5, 30.0], "elements": "O O Si O O O O Si O O O Si O O O Si O Si Si O O O O O O O Si O Si Si O O O Si O O Si O Si O Si O O O O Si O O Si O Si O O O O Si O O Si O O Si Si O O Si Si O Si Si O O O O Hf O O O O O O O O O Hf Hf O Hf Hf O O Hf O Hf O O O Hf O Hf Hf O O O O O O Hf Hf O O O Hf Hf O O Hf O Hf O O Hf O O O Hf O O O O Hf Hf O Hf O O O Hf O O O O Hf Hf O O O O O P Nd O O O O O O Nd P O O Nd O P O Nd P O", "tags": "100010011000011001001011001001101010111110011001111100111000010011110011221211122212221211122112112121212221221112121211222212211112221121112121111111111111111111111111", "positions_angstrom": [[6.422, 9.348, 9.854], [10.329, 9.98, 5.512], [3.38, 1.358, 6.215], [6.757, 5.049, 8.409], [0.864, 9.296, 9.914], [6.169, 8.656, 5.712], [4.841, 9.188, 7.894], [3.801, 9.3, 11.648], [6.481, 6.412, 12.764], [3.032, 5.545, 5.287], [8.821, 7.913, 5.588], [7.364, 7.682, 6.255], [7.902, 3.769, 6.44], [7.486, 7.326, 10.583], [3.428, 1.933, 10.536], [0.332, 0.782, 6.33], [10.494, 8.426, 7.62], [4.26, 2.094, 9.164], [10.331, 9.633, 8.709], [9.469, 2.91, 8.436], [9.248, 4.509, 10.747], [4.723, 3.605, 9.036], [5.291, 5.934, 10.385], [5.52, 1.072, 9.225], [10.488, 4.592, 6.732], [1.016, 7.548, 5.321], [10.163, 3.642, 9.777], [3.54, 8.05, 5.949], [9.413, 3.357, 6.875], [6.014, 7.017, 11.384], [0.864, 0.296, 12.066], [0.295, 0.471, 7.934], [0.426, 2.465, 10.631], [10.304, 8.426, 5.99], [4.948, 8.192, 11.815], [1.853, 0.997, 5.895], [0.922, 9.308, 11.504], [8.449, 7.658, 18.18], [3.633, 1.784, 12.142], [7.435, 1.772, 12.72], [0.743, 1.91, 12.105], [9.912, 2.078, 6.008], [6.963, 6.157, 5.952], [6.544, 3.685, 10.928], [0.856, 4.62, 9.197], [3.625, 4.202, 6.053], [1.872, 6.428, 7.452], [2.335, 8.675, 12.054], [7.624, 8.422, 9.359], [3.805, 9.749, 10.108], [5.87, 4.56, 9.708], [8.584, 7.768, 13.886], [3.558, 1.579, 7.822], [3.666, 2.724, 5.363], [4.898, 2.627, 12.675], [5.132, 10.006, 9.222], [3.878, 0.182, 12.543], [4.324, 0.111, 5.748], [2.386, 6.914, 5.969], [5.187, 4.408, 6.42], [7.48, 7.823, 7.855], [8.304, 6.217, 17.383], [4.714, 9.126, 6.293], [2.556, 3.998, 7.276], [1.236, 4.449, 15.602], [8.699, 1.424, 13.71], [6.474, 3.065, 12.472], [2.206, 2.311, 12.73], [6.7, 4.818, 6.798], [1.29, 4.928, 7.688], [0.627, 5.422, 13.351], [8.879, 9.45, 9.384], [6.421, 5.71, 24.649], [1.171, 8.464, 22.888], [0.827, 0.927, 20.62], [1.163, 5.736, 22.697], [6.988, 4.114, 13.572], [4.834, 7.683, 19.534], [7.209, 6.069, 16.258], [4.675, 8.466, 22.876], [4.673, 0.491, 22.692], [6.421, 0.46, 24.644], [7.9, 5.178, 18.684], [2.918, 5.712, 24.643], [9.924, 9.584, 23.186], [8.169, 1.747, 24.281], [2.612, 6.981, 20.386], [8.17, 6.996, 24.279], [10.064, 8.685, 19.257], [2.7, 1.757, 20.349], [5.564, 3.799, 17.166], [4.671, 1.749, 24.275], [4.67, 3.215, 22.886], [2.938, 8.629, 19.205], [8.074, 2.388, 18.71], [9.921, 8.149, 24.713], [8.363, 10.002, 19.124], [7.95, 1.018, 20.378], [6.419, 8.151, 24.7], [4.403, 5.982, 20.638], [4.671, 7.001, 24.27], [10.011, 2.225, 13.095], [6.419, 2.901, 24.71], [6.038, 2.037, 20.25], [1.167, 3.212, 22.885], [9.918, 5.707, 24.649], [8.177, 8.461, 22.888], [2.378, 1.156, 17.967], [9.916, 4.331, 23.178], [9.917, 2.899, 24.706], [2.926, 4.626, 21.132], [9.91, 4.552, 21.09], [6.557, 3.613, 19.067], [2.917, 4.332, 23.178], [10.146, 9.687, 21.02], [2.924, 8.151, 24.7], [8.355, 5.852, 20.633], [9.924, 0.459, 24.658], [6.68, 8.676, 19.257], [10.087, 6.984, 20.322], [2.918, 2.9, 24.706], [2.924, 9.584, 23.175], [8.176, 0.485, 22.701], [4.672, 5.736, 22.693], [6.484, 4.711, 20.884], [1.169, 1.748, 24.278], [2.925, 0.46, 24.642], [6.31, 10.016, 20.802], [3.476, 8.44, 17.186], [1.242, 4.815, 18.698], [4.383, 0.75, 20.61], [6.421, 4.332, 23.18], [8.167, 3.208, 22.886], [1.168, 6.998, 24.277], [9.765, 5.654, 16.934], [3.106, 9.65, 21.064], [8.168, 5.735, 22.697], [1.144, 5.496, 20.536], [3.976, 10.496, 18.782], [7.201, 7.405, 20.625], [1.166, 0.489, 22.697], [1.662, 0.641, 16.267], [6.427, 9.584, 23.175], [1.268, 5.986, 17.118], [10.178, 8.522, 12.215], [6.007, 8.904, 17.333], [0.636, 1.905, 18.601], [4.405, 10.274, 15.853], [8.742, 1.8, 15.265], [1.704, 5.412, 14.426], [5.46, 5.675, 14.788], [4.875, 7.918, 15.247], [0.054, 9.199, 14.642], [1.29, 10.015, 19.081], [3.514, 5.387, 16.968], [4.539, 4.581, 19.121], [1.122, 7.712, 18.191], [2.292, 9.39, 15.019], [4.135, 4.187, 17.646], [9.642, 1.826, 20.905], [3.278, 2.941, 17.618], [9.873, 2.831, 16.979], [3.132, 5.157, 13.989], [4.796, 8.914, 16.413], [1.699, 6.815, 15.21], [8.813, 5.59, 12.679], [9.479, 8.926, 13.628], [8.742, 10.278, 13.374]]}, "structure_after_r2SCAN": {"cell_angstrom": [10.5, 10.5, 30.0], "elements": "O O Si O O O O Si O O O Si O O O Si O Si Si O O O O O O O Si O Si Si O O O Si O O Si O Si O Si O O O O Si O O Si O Si O O O O Si O O Si O O Si Si O O Si Si O Si Si O O O O Hf O O O O O O O O O Hf Hf O Hf Hf O O Hf O Hf O O O Hf O Hf Hf O O O O O O Hf Hf O O O Hf Hf O O Hf O Hf O O Hf O O O Hf O O O O Hf Hf O Hf O O O Hf O O O O Hf Hf O O O O O P Nd O O O O O O Nd P O O Nd O P O Nd P O", "tags": "100010011000011001001011001001101010111110011001111100111000010011110011221211122212221211122112112121212221221112121211222212211112221121112121111111111111111111111111", "positions_angstrom": [[6.447, 9.354, 9.847], [10.329, 9.98, 5.512], [3.38, 1.358, 6.215], [6.757, 5.049, 8.409], [0.901, 9.295, 9.876], [6.169, 8.656, 5.712], [4.841, 9.188, 7.894], [3.859, 9.309, 11.6], [6.417, 6.259, 12.676], [3.032, 5.545, 5.287], [8.821, 7.913, 5.588], [7.364, 7.682, 6.255], [7.902, 3.769, 6.44], [7.488, 7.296, 10.572], [3.473, 1.923, 10.535], [0.332, 0.782, 6.33], [10.494, 8.426, 7.62], [4.279, 2.092, 9.153], [10.331, 9.633, 8.709], [9.469, 2.91, 8.436], [9.177, 4.464, 10.69], [4.723, 3.605, 9.036], [5.264, 5.936, 10.325], [5.552, 1.081, 9.187], [10.488, 4.592, 6.732], [1.016, 7.548, 5.321], [10.162, 3.63, 9.775], [3.54, 8.05, 5.949], [9.413, 3.357, 6.875], [6.003, 6.982, 11.345], [0.948, 0.266, 12.05], [0.295, 0.471, 7.934], [0.439, 2.453, 10.621], [10.304, 8.426, 5.99], [4.996, 8.199, 11.776], [1.853, 0.997, 5.895], [0.967, 9.292, 11.459], [8.182, 7.003, 18.058], [3.65, 1.782, 12.14], [7.448, 1.646, 12.583], [0.764, 1.882, 12.088], [9.912, 2.078, 6.008], [6.963, 6.157, 5.952], [6.532, 3.641, 10.874], [0.85, 4.612, 9.192], [3.625, 4.202, 6.053], [1.872, 6.428, 7.452], [2.393, 8.649, 12.0], [7.637, 8.408, 9.362], [3.83, 9.769, 10.073], [5.864, 4.555, 9.688], [8.543, 7.678, 13.694], [3.558, 1.579, 7.822], [3.666, 2.724, 5.363], [4.93, 2.618, 12.69], [5.169, 10.016, 9.202], [3.902, 0.174, 12.504], [4.324, 0.111, 5.748], [2.386, 6.914, 5.969], [5.187, 4.408, 6.42], [7.48, 7.823, 7.855], [8.092, 5.709, 17.017], [4.714, 9.126, 6.293], [2.556, 3.998, 7.276], [1.182, 4.302, 15.008], [8.685, 1.329, 13.627], [6.528, 2.963, 12.38], [2.222, 2.312, 12.709], [6.7, 4.818, 6.798], [1.29, 4.928, 7.688], [0.594, 5.453, 12.855], [8.892, 9.437, 9.397], [6.235, 5.183, 24.175], [0.985, 7.937, 22.414], [0.641, 0.481, 20.18], [0.976, 5.21, 22.223], [7.08, 3.996, 13.476], [4.509, 7.368, 19.008], [6.882, 5.736, 16.042], [4.488, 7.939, 22.403], [4.487, -0.036, 22.218], [6.235, -0.067, 24.17], [7.88, 4.482, 18.188], [2.732, 5.185, 24.169], [9.737, 9.057, 22.712], [7.983, 1.22, 23.808], [2.392, 6.56, 19.907], [7.984, 6.469, 23.805], [9.88, 8.236, 18.855], [2.509, 1.334, 20.054], [5.346, 3.38, 16.732], [4.485, 1.222, 23.801], [4.483, 2.688, 22.412], [2.68, 8.234, 18.685], [7.846, 1.809, 18.369], [9.734, 7.622, 24.24], [8.147, 9.419, 18.737], [7.746, 0.452, 19.981], [6.232, 7.624, 24.227], [4.231, 5.713, 20.204], [4.484, 6.474, 23.796], [10.004, 2.138, 13.054], [6.232, 2.374, 24.236], [5.794, 1.441, 19.782], [0.98, 2.685, 22.412], [9.732, 5.18, 24.175], [7.99, 7.934, 22.414], [2.188, 0.836, 17.553], [9.73, 3.804, 22.705], [9.731, 2.372, 24.232], [2.76, 4.222, 20.642], [9.714, 4.076, 20.601], [6.333, 3.044, 18.693], [2.731, 3.805, 22.705], [9.966, 9.2, 20.585], [2.738, 7.624, 24.226], [8.164, 5.36, 20.155], [9.738, -0.068, 24.184], [6.434, 8.079, 18.9], [9.871, 6.548, 19.978], [2.732, 2.373, 24.232], [2.738, 9.057, 22.701], [7.99, -0.042, 22.227], [4.486, 5.209, 22.219], [6.499, 3.948, 20.48], [0.983, 1.221, 23.804], [2.739, -0.067, 24.169], [6.141, 9.43, 20.428], [3.322, 8.119, 16.704], [0.886, 4.408, 18.189], [4.136, 0.269, 20.177], [6.234, 3.806, 22.706], [7.981, 2.681, 22.412], [0.981, 6.471, 23.804], [9.542, 5.339, 16.401], [2.861, 9.172, 20.597], [7.982, 5.208, 22.223], [0.977, 5.045, 20.073], [3.711, 10.12, 18.33], [6.492, 6.543, 20.222], [0.98, -0.038, 22.223], [1.738, 0.357, 15.808], [6.241, 9.057, 22.701], [1.087, 5.605, 16.619], [10.26, 8.486, 12.182], [5.873, 8.486, 16.994], [0.456, 1.533, 18.247], [4.433, 9.891, 15.416], [8.618, 1.708, 15.168], [1.657, 5.347, 13.926], [5.283, 5.307, 14.469], [4.788, 7.51, 14.87], [-0.026, 8.992, 14.682], [1.033, 9.625, 18.605], [3.334, 5.037, 16.576], [4.49, 4.343, 18.703], [0.923, 7.29, 17.754], [2.277, 9.042, 14.639], [3.979, 3.86, 17.275], [9.427, 1.308, 20.491], [3.072, 2.656, 17.405], [9.528, 2.675, 17.004], [3.087, 5.129, 13.486], [4.712, 8.533, 16.001], [1.621, 6.669, 14.836], [8.734, 5.538, 12.591], [9.486, 8.823, 13.569], [8.784, 10.191, 13.32]]}, "notes_on_the_results": {"known_limit": "Where our DFT code holds a lanthanide's 4f shell in the core, it uses pslibrary's PAW files with an added f projector. That projector was set by agreement with VASP, so a repeat in VASP isn't wholly independent. "}, "run_times": ["melt and quench of 2 cells with the learned potential PET-MAD, 64 runs (168 atoms): 2,090 to 5,038 s each on 4 vCPUs (AMD EPYC, Intel Xeon).", "r²SCAN relaxation in our DFT code, 128 runs (168 atoms): 156 to 801 s each on 16 vCPUs (AMD EPYC, Intel Xeon).", "HSE06 single point in our DFT code, 4 runs (168 atoms): 459 to 855 s each on 16 vCPUs (AMD EPYC, Intel Xeon)."]}